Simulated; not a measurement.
{"formula": "Na2Cu2NpS4", "space_group": "C2/m", "property": "refractive index and optical absorption", "method": {"name": "r²SCAN by independent particles, moved to HSE06's gap, without excitons, local fields, phonons or spin–orbit coupling", "program": "dft", "known_error": "We have no test on magnets, and in our tests on 54 other crystals with direct gaps over 1.2 eV, it missed the refractive index measured below the gap by 3% on average."}, "notes": ["Spin–orbit coupling, which is left out, splits a partly filled f shell, and may change the gap and this spectrum markedly.", "The onsets share the error of HSE06's gap. We have no test on such magnets, and in our tests on four magnetic dioxides of actinides HSE06 missed the measured gap by 0.3 eV on average.", "Coordinates of k are in the reciprocal axes of the conventional cell.", "The remaining notes are on the crystal's structure and ground state.", "A partly filled 5f shell has several states in r²SCAN, and a calculation can end in one that is up to 0.1 eV per atom above the lowest, with another gap and another ranking of the magnetic orders.", "The ground state's moments on neptunium are the spins alone, without the orbital moments that spin–orbit coupling brings. The real moments on neptunium, and their order, may be quite different, or they may vanish.", "r²SCAN puts the filled 5f levels of neptunium too high and the empty ones too low, so the real gap may be much wider than r²SCAN's.", "r²SCAN can choose the wrong magnetic order, or give one to a crystal that really has none."], "caution": "Some of these results are doubtful; see the notes after them.", "structure": {"cell": {"a": 14.06, "b": 3.861, "c": 7.256, "beta": 114.23}, "sites": [["Na", "4i", 0.1352, 0, 0.565], ["Cu", "4i", 0.3172, 0, 0.0122], ["Np", "2a", 0, 0, 0], ["S", "4i", 0.2099, 0, 0.1952], ["S", "4i", 0.487, 0, 0.2518]], "relaxed_in": "r²SCAN", "starting_structure": "a calculated one from the Open Quantum Materials Database"}, "values": {"refractive_index_at_long_wavelengths": 2.53, "electronic_permittivity": 6.4, "refractive_index_at_589_nm": 3.03, "refractive_index_at_589_nm_by_polarisation": {"perpendicular to the ab plane": 2.55, "along b": 3.0, "along a": 3.46}, "birefringence_at_long_wavelengths": 0.391, "birefringence_at_589_nm": 0.907, "abbe_number": null, "onset_of_direct_absorption_at_1_per_μm_eV": 1.64, "onset_above_band_gap_eV": 0.24, "onset_of_direct_absorption_at_10_per_μm_eV": 2.38, "direct_absorption_at_589_nm_per_μm": 5.0, "efficiency_of_an_ideal_solar_cell_0.5_μm_thick_by_direct_absorption_percent": 22.2}, "ground_state": {"method": "r²SCAN", "program": "dft", "energy_above_hull_meV_per_atom": 0, "magnetic_order": "ferromagnetic", "kind_of_order_is_decided_in_this_method": false}, "notes_on_the_results": {"notes": ["Every transition is moved up by 0.95 eV, which makes the least direct gap 1.62 eV, as in HSE06. The band gap in HSE06 is 1.40 eV, and without phonons nothing is absorbed between the two.", "The transition across r²SCAN's least direct gap, at the zone-boundary point k = (1, 0, 0), is weak: its Kane energy 2|p|²/m is 0.15 eV, as a mean over polarisations. The first transition at that point whose mean Kane energy is 1 eV or more lies 2.94 eV higher.", "Some polarisation reaches 1 per μm at 1.62 eV, and at 2.07 eV all of them do, a spread of 0.45 eV. The first polarisation lies along b and the last nearly perpendicular to the ab plane, 90° apart. In between, the strongest absorption falls back to 1.7 per μm, at 2.00 eV.", "Up to 9 eV, the mean ε₂, smoothed by 0.1 eV, has peaks of 3.6 at 2.6 eV, 5.0 at 4.1 eV, 5.3 at 5.0 eV and 6.7 at 7.8 eV.", "Light of 589 nm lies above the direct gap, so the index there is the real part of a complex one, which we haven't tested and which can change fast with the wavelength. The mean index rises by 0.0380 from 656 to 486 nm, for an Abbe number of 53.3, which doesn't count, since the crystal absorbs at or near those wavelengths.", "Sunlight (AM1.5G) offers 32.9 mA/cm² above the band gap of 1.40 eV, of which a film 500 nm thick on a mirror, with no reflection at its front, absorbs 22.0 by direct transitions. With only the radiative loss of a perfect absorber with that gap, a film's efficiency would be 22.2%. That is as uncertain as the absorption near the edge.", "The shift exceeds the gap that it corrects, so the strength of the absorption near the edge is uncertain. Where that absorption is strong, the index is uncertain too, even at long wavelengths. In a magnet one shift for all transitions is crude, and those within an ion's own shell, which colour many such crystals, are missing. With Np, spin–orbit coupling could lower the edge by anything from almost nothing to about 1.2 eV, and no value from this spectrum is corrected for that. If p, d or f levels of Np form a band edge, spin–orbit coupling mixes them, which can brighten a weak or forbidden transition, though not one that parity forbids, and can shrink the spread between polarisations. r²SCAN misplaces the f levels of Np, so the transitions from or to them are unreliable.", "The remaining notes are on the crystal's structure and ground state.", "The magnetic order is undecided, since the lowest states are too close to rank with confidence.", "The gap depends on the order: in r²SCAN and on the same k-points, another state, with opposed spins and no net moment, has a gap that is 0.08 eV wider."]}, "run_times": {"this_property": ["HSE06 single point with band energies, 2 runs (9 atoms, 48 k-points, bands at 4 k-points, spin-polarised): 2.4 to 4.5 min each on 16 vCPUs.", "PBEsol+U single point, 2 runs (9 atoms, 16 k-points, spin-polarised): 8 to 22 s each on 4 vCPUs (Intel Xeon).", "PBEsol+U search for the lowest filling of the orbitals (9 atoms, 16 k-points, spin-polarised, light settings): 2.4 min on 4 vCPUs (Intel Xeon).", "r²SCAN single point with independent-particle optics, 2 runs (9 atoms, 360 k-points, spin-polarised): 36 s (1 k-point for the optics, 26 empty bands) and 2.8 min (48 empty bands, k·p interpolation between the k-points) on 16 vCPUs (AMD EPYC).", "Together these used 2.9 vCPU-hours."]}}